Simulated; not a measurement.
{"formula": "V3Cr8Al", "space_group": "P3m1", "property": "magnetic ground state among collinear orders", "method": {"name": "r²SCAN", "program": "dft", "known_error": "On metals of V to Ni other than oxides and halides in our tests, it told rightly whether a magnet has a net moment or is an antiferromagnet in 82 of 96, made strong magnets' net moments 14% too large on average, and gave moments to 13 of 22 that have no magnetic order. Its competing phases and elements may have used any of our builds. Put on one zero, their energies agreed within 0.13 meV per atom in nine of ten, but about one magnetic run in fifty ended in another state."}, "notes": ["r²SCAN puts the magnetic metals Cr, Fe and Co too low in energy beside many of their compounds, so one that has been made can seem unstable, most of all where that element is among its competing phases."], "values": {"magnetic_order": "none", "kind_of_order_is_decided_in_this_method": true, "net_moment_μB_per_formula_unit": 0.0}, "structure": {"cell": {"a": 4.713, "c": 7.728}, "sites": [["V", "1a", 0, 0, 0], ["V", "1a", 0, 0, 0.3826], ["V", "1b", "1/3", "2/3", 0.5018], ["Cr", "1c", "2/3", "1/3", 0.4413], ["Cr", "1c", "2/3", "1/3", 0.944], ["Cr", "3d", 0.4951, 0.5049, 0.1929], ["Cr", "3d", 0.8368, 0.1632, 0.6905], ["Al", "1b", "1/3", "2/3", 0.8775]], "relaxed_in": "r²SCAN", "starting_structure": "a guess, made by putting other elements into a known structure and scaling its cell"}, "ground_state": {"method": "r²SCAN", "program": "dft", "energy_above_hull_meV_per_atom": 290}, "notes_on_the_results": {"notes": ["No lower state came from starting with parallel or opposed spins."]}}